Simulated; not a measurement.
{"formula": "Cs2Au2ThSe4", "space_group": "C2/m", "property": "band gap", "method": {"name": "HSE06, without phonons or spin–orbit coupling, but for the values that name the coupling", "program": "dft", "known_error": "In our tests on 150 semiconductors to which it gave 1 to 4 eV, HSE06 missed the measured gap by 0.3 eV on average, and was up to about 1 eV too narrow in ionic ones."}, "notes": ["The change that spin–orbit coupling makes to the gap is from HSE06 made self-consistent with it."], "caution": "The crystal's structure or ground state is in some doubt; see the notes after the results.", "values": {"band_gap_eV": 1.57, "gap_type": "direct", "valence_top_at": "Γ", "conduction_bottom_at": "Γ", "least_direct_gap_eV": 1.57, "band_gap_with_spin_orbit_eV": 1.55, "least_direct_gap_with_spin_orbit_eV": 1.55}, "structure": {"cell": {"a": 16.021, "b": 4.357, "c": 8.287, "beta": 108.5}, "sites": [["Cs", "4i", 0.1399, 0, 0.5835], ["Au", "4i", 0.344, 0, 1.0025], ["Th", "2a", 0, 0, 0], ["Se", "4i", 0.193, 0, 0.1729], ["Se", "4i", 0.5066, 0, 0.758]], "relaxed_in": "r²SCAN+rVV10", "starting_structure": "a calculated one from the Alexandria database"}, "ground_state": {"method": "r²SCAN+rVV10", "program": "dft", "energy_above_hull_meV_per_atom": 59, "band_gap_eV": 1.23, "band_gap_with_spin_orbit_eV": 1.2, "magnetic_order": "none"}, "notes_on_the_results": {"notes": ["The remaining notes are on the crystal's structure and ground state.", "The crystal's relaxation moved far from the starting structure."]}, "run_times": {"this_property": ["HSE06 single point with band energies (9 atoms, 72 k-points, bands at 2 k-points): 49 s on 16 vCPUs (Intel Xeon).", "HSE06 single point (9 atoms, 16 k-points): 14 s on 16 vCPUs (Intel Xeon).", "HSE06+SOC single point (9 atoms, 16 k-points): 2.2 min on 16 vCPUs (Intel Xeon).", "Together these used 53 vCPU-minutes."]}}